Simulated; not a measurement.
{"formula": "Ra2MnCmO6", "space_group": "Fm-3m", "property": "magnetic ordering temperature, exchange couplings and magnons", "method": {"name": "r²SCAN linear response, with a classical Monte Carlo", "program": "The DFT code and UppASD 6.0.2", "known_error": "For each of ten metals of 3d elements in our tests, it gave too high an ordering temperature, by a factor of up to two, and for SrFeO₃ by four."}, "notes": ["The spins are turned slightly, with all the electrons free to relax, and the energy is mapped on E = −Σ J e·e over pairs of unit vectors, so a positive J favours parallel spins.", "The response is on a k-mesh of 729 points, with 112 empty bands and a smearing of 0.1 eV.", "The response leaves out the U with which the crystal was relaxed.", "The Curie–Weiss temperature is much rougher than an ordering temperature, and can have the wrong sign where couplings compete.", "The remaining notes are on the crystal's structure and ground state.", "Nearly all the compounds of Cm and Ra from which the hull is built are copies of like elements' compounds, so a missing competing phase is likelier than usual.", "r²SCAN+U can choose the wrong magnetic order, or give one to a crystal that really has none."], "caution": "Some of these results are doubtful; see the notes after them.", "values": {"curie_temperature_K": null}, "structure": {"cell": {"a": 8.384}, "sites": [["Ra", "8c", 0.25, 0.25, 0.25], ["Mn", "4a", 0, 0, 0], ["Cm", "4b", 0.5, 0.5, 0.5], ["O", "24e", 0.2338, 0, 0]], "relaxed_in": "r²SCAN+U (U = 1.7 eV on Mn)", "starting_structure": "a guess, made by putting other elements into another crystal's structure, with its cell estimated from like compounds, by learned potentials and a fit to DFT's volumes"}, "ground_state": {"method": "r²SCAN+U", "program": "dft", "energy_above_hull_meV_per_atom": 64, "magnetic_order": "ferromagnetic"}, "notes_on_the_results": {"notes": ["Because of the f moments of Cm, none of the figures below is given as a value.", "An oxide or a halide without a gap is often a false metal, whose couplings can be far from the real crystal's.", "In this calculation it is a metal. Its spins are Mn 3.08 and Cm 5.90 μB, with what they induce around them. Spin–orbit coupling is left out, and the functional describes the f moments of Cm badly, so what follows may be far from the truth.", "The chief couplings in meV, each with the first atom's number of such neighbours: Mn–Cm +10.1 (6 at 4.19 Å); Mn–Mn −1.3 (12 at 5.93 Å); Cm–Cm +2.8 (12 at 5.93 Å), +9.5 (6 at 8.38 Å).", "All of one atom's couplings add up to: Mn +42.3, Cm +146 meV. The model fades them out between 7 and 14 Å, and each sum is of the faded ones, though the chief couplings are given whole.", "In the model this order is stable against every small turn, so no spiral, canting or other order lies lower.", "In a classical Monte Carlo (UppASD) it orders at 368 K, against 436 K in mean field. The Curie–Weiss temperature is +435 K.", "Magnons, by UppASD's linear spin-wave theory without anisotropy: their band is 67 meV wide, and the stiffness D of ħω = Dq² is 234 meV Å². That is an exchange stiffness A of 5.7 pJ/m. The higher magnons would be broadened by the electrons' spin flips.", "The remaining notes are on the crystal's structure and ground state.", "The crystal comes out as a metal with its U, which suits insulators: a U favours moments, and an order of charges or orbitals that would open a gap can be missed."]}, "run_times": {"this_property": ["r²SCAN single point (10 atoms, 5×5×5 k-mesh, spin-polarised, light settings): 20 s on 4 vCPUs (Intel Xeon).", "r²SCAN single point with exchange couplings (10 atoms, 9×9×9 k-mesh, spin-polarised): 7.9 min on 16 vCPUs (Intel Xeon).", "UppASD, classical Heisenberg Monte Carlo temperature scan with the model's ground state and spin waves (2 spins and 170 couplings per cell, supercells of some thousands of spins): 19 s on 16 vCPUs (AMD EPYC).", "Together these used 2.2 vCPU-hours."]}}